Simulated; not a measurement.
{"formula": "CuNb3O8", "space_group": "P2_1/c", "property": "the gap in a hybrid made for molecules, with unscreened exchange at long range", "method": {"name": "a long-range corrected hybrid, starting from the crystal as relaxed in r²SCAN", "program": "dft", "settings": {"hybrid": "LC-wPBE"}, "run_in": "LC-ωPBE", "as_run": ["The DFT code calculated the crystal as relaxed in r²SCAN, with no atom moved, in LC-ωPBE, which has no exact exchange at short range and 100% at long range, on PBE."], "in_general": "CAM-B3LYP (Yanai et al., 2004) and LC-ωPBE (Vydrov and Scuseria, 2006) lack a crystal's screening. Spin–orbit coupling and zero-point motion are left out. Allowing for those, in our tests CAM-B3LYP's gaps were 1 to 3 eV too wide in semiconductors and main-group oxides, and LC-ωPBE's 4 to 5, reaching 5 and 7 with partly filled d shells. CAM-B3LYP was within about 1 eV in alkali halides and alkaline-earth fluorides. The DFT code gives the levels and the moments. Our own scripts find the band edges, taking levels between the k-mesh's points from a like hybrid of shorter range."}, "notes": ["The DFT code calculated the crystal as relaxed in r²SCAN, with no atom moved, in LC-ωPBE, which has no exact exchange at short range and 100% at long range, on PBE."], "values": {"band_gap_by_LC-ωPBE_in_eV": 6.57}, "structure": {"cell": {"a": 7.523, "b": 5.047, "c": 15.314, "beta": 107.35}, "sites": [["Cu", "4e", 0.2409, 0.244, 0.0801], ["Nb", "4e", 0.0164, 0.7448, 0.1645], ["Nb", "4e", 0.2478, 0.7494, 0.4242], ["Nb", "4e", 0.4911, 0.2378, 0.3324], ["O", "4e", 0.0032, 0.0692, 0.0987], ["O", "4e", 0.0849, 0.581, 0.7844], ["O", "4e", 0.1475, 0.0734, 0.4527], ["O", "4e", 0.2349, 0.6025, 0.1549], ["O", "4e", 0.2782, 0.0781, 0.8452], ["O", "4e", 0.3507, 0.6028, 0.5387], ["O", "4e", 0.416, 0.0724, 0.2182], ["O", "4e", 0.4585, 0.5737, 0.8995]], "relaxed_in": "r²SCAN", "starting_structure": "a calculated one from the Materials Project"}, "notes_on_the_results": {"notes": ["Band gap (LC-ωPBE): 6.57 eV, indirect, from the zone-boundary point k = (0.5, 0.5, −0.5) to a point near k = (0, 0.25, 0). The least direct gap is 6.67 eV, at a point near k = (0, 0.36, 0). r²SCAN's own gap is 0.85 eV, and its least direct gap is 0.93 eV. Here k is in the reciprocal axes of the conventional cell."]}, "run_times": {"this_calculation": ["LC-ωPBE single point (48 atoms, 32 k-points): 7.2 min on 32 vCPUs (AMD EPYC).", "The DFT code, double-range-separated hybrid single point with band energies (48 atoms, 32 k-points, bands at 6 k-points): 27 min on 32 vCPUs (AMD EPYC).", "Together these used 18 vCPU-hours."]}}